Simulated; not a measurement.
{"formula": "ZrTiO4", "space_group": "P1", "property": "Raman spectrum", "method": {"name": "harmonic modes at Γ, from force constants, Born charges and Raman tensors by perturbation theory in r²SCAN, with Placzek's formula for a powder's areas at 532 nm and 300 K, off resonance", "program": "The DFT code, with our own scripts for the modes, their symmetries and their areas", "known_error": "In our tests on 40 insulators, half of 110 measured Raman lines were met within 1.4%, and nine in ten within 7%; the line of largest area was the one that is measured strongest in 8 of 10 crystals (whose spectra we took from memory), and no efficiency was set against a measured one."}, "notes": ["Strongest means of largest area. Widths aren't calculated, and a narrow line may stand taller.", "Only a few kinds of bond are examined in naming a mode's motion, so it may also stretch others.", "Stability away from Γ wasn't calculated.", "The remaining notes are on the crystal's structure and ground state.", "In a wide-gap oxide of Ti, V, Nb, Ta, Mo or W, the gap in r²SCAN is typically 0 to 15% below the measured edge of absorption, by our tests."], "caution": "Some of these results are doubtful; see the notes after them.", "values": {"lines_allowed_by_symmetry": 69, "strongest_line_cm-1": 165, "strongest_line_percent_of_area": 5, "strongest_line_efficiency_1e-9_per_cm_per_sr": 130, "total_efficiency_1e-9_per_cm_per_sr": 2600, "lines": [{"frequency_cm-1": 87, "symmetry": "A", "area_percent_of_strongest": 5, "kinetic_energy_and_motion": "Zr 62%, O 32%"}, {"frequency_cm-1": 113, "symmetry": "A", "area_percent_of_strongest": 4, "kinetic_energy_and_motion": "Zr 45%, Ti 30%, O 25%"}, {"frequency_cm-1": 124, "symmetry": "A", "area_percent_of_strongest": 21, "kinetic_energy_and_motion": "O 35%, Zr 33%, Ti 32%"}, {"frequency_cm-1": 134, "symmetry": "A", "area_percent_of_strongest": 27, "kinetic_energy_and_motion": "Zr 40%, Ti 30%, O 30%"}, {"frequency_cm-1": 137, "symmetry": "A", "area_percent_of_strongest": 43, "kinetic_energy_and_motion": "O 52%, Zr 29%, Ti 19%"}, {"frequency_cm-1": 157, "symmetry": "A", "area_percent_of_strongest": 51, "kinetic_energy_and_motion": "Zr 68%, O 18%"}, {"frequency_cm-1": 165, "symmetry": "A", "area_percent_of_strongest": 100, "kinetic_energy_and_motion": "Zr 48%, Ti 37%"}, {"frequency_cm-1": 169, "symmetry": "A", "area_percent_of_strongest": 12, "kinetic_energy_and_motion": "O 52%, Zr 44%"}, {"frequency_cm-1": 174, "symmetry": "A", "area_percent_of_strongest": 10, "kinetic_energy_and_motion": "Zr 49%, Ti 26%, O 25%"}, {"frequency_cm-1": 186, "symmetry": "A", "area_percent_of_strongest": 45, "kinetic_energy_and_motion": "Zr 40%, O 38%, Ti 22%"}, {"frequency_cm-1": 190, "symmetry": "A", "area_percent_of_strongest": 26, "kinetic_energy_and_motion": "O 55%, Zr 33%"}, {"frequency_cm-1": 202, "symmetry": "A", "area_percent_of_strongest": 16, "kinetic_energy_and_motion": "Ti 52%, O 31%, Zr 16%"}, {"frequency_cm-1": 205, "symmetry": "A", "area_percent_of_strongest": 70, "kinetic_energy_and_motion": "O 44%, Zr 31%, Ti 25%"}, {"frequency_cm-1": 215, "symmetry": "A", "area_percent_of_strongest": 13, "kinetic_energy_and_motion": "O 51%, Zr 26%, Ti 23%"}, {"frequency_cm-1": 219, "symmetry": "A", "area_percent_of_strongest": 12, "kinetic_energy_and_motion": "O 74%, Zr 19%"}, {"frequency_cm-1": 226, "symmetry": "A", "area_percent_of_strongest": 49, "kinetic_energy_and_motion": "Zr 34%, Ti 34%, O 32%"}, {"frequency_cm-1": 234, "symmetry": "A", "area_percent_of_strongest": 20, "kinetic_energy_and_motion": "O 44%, Ti 32%, Zr 25%"}, {"frequency_cm-1": 238, "symmetry": "A", "area_percent_of_strongest": 12, "kinetic_energy_and_motion": "O 51%, Zr 40%"}, {"frequency_cm-1": 248, "symmetry": "A", "area_percent_of_strongest": 13, "kinetic_energy_and_motion": "O 54%, Zr 28%, Ti 18%"}, {"frequency_cm-1": 258, "symmetry": "A", "area_percent_of_strongest": 26, "kinetic_energy_and_motion": "O 48%, Zr 37%, Ti 15%"}, {"frequency_cm-1": 267, "symmetry": "A", "area_percent_of_strongest": 41, "kinetic_energy_and_motion": "O 47%, Ti 37%, Zr 16%"}, {"frequency_cm-1": 274, "symmetry": "A", "area_percent_of_strongest": 24, "kinetic_energy_and_motion": "O 66%, Zr 24%"}, {"frequency_cm-1": 281, "symmetry": "A", "area_percent_of_strongest": 6, "kinetic_energy_and_motion": "O 64%, Ti 24%"}, {"frequency_cm-1": 290, "symmetry": "A", "area_percent_of_strongest": 29, "kinetic_energy_and_motion": "O 69%, Zr 18%"}, {"frequency_cm-1": 296, "symmetry": "A", "area_percent_of_strongest": 30, "kinetic_energy_and_motion": "O 61%, Ti 25%"}, {"frequency_cm-1": 299, "symmetry": "A", "area_percent_of_strongest": 34, "kinetic_energy_and_motion": "O 70%, Ti 19%"}, {"frequency_cm-1": 308, "symmetry": "A", "area_percent_of_strongest": 30, "kinetic_energy_and_motion": "O 50%, Zr 26%, Ti 24%"}, {"frequency_cm-1": 313, "symmetry": "A", "area_percent_of_strongest": 28, "kinetic_energy_and_motion": "O 45%, Ti 32%, Zr 23%"}, {"frequency_cm-1": 321, "symmetry": "A", "area_percent_of_strongest": 9, "kinetic_energy_and_motion": "O 72%, Ti 18%"}, {"frequency_cm-1": 330, "symmetry": "A", "area_percent_of_strongest": 19, "kinetic_energy_and_motion": "O 75%, Ti 19%"}, {"frequency_cm-1": 333, "symmetry": "A", "area_percent_of_strongest": 21, "kinetic_energy_and_motion": "O 72%, Ti 23%"}, {"frequency_cm-1": 343, "symmetry": "A", "area_percent_of_strongest": 25, "kinetic_energy_and_motion": "O 78%, Ti 17%"}, {"frequency_cm-1": 345, "symmetry": "A", "area_percent_of_strongest": 49, "kinetic_energy_and_motion": "O 56%, Ti 34%"}, {"frequency_cm-1": 358, "symmetry": "A", "area_percent_of_strongest": 33, "kinetic_energy_and_motion": "O 71%, Ti 17%"}, {"frequency_cm-1": 366, "symmetry": "A", "area_percent_of_strongest": 23, "kinetic_energy_and_motion": "O 57%, Ti 33%"}, {"frequency_cm-1": 370, "symmetry": "A", "area_percent_of_strongest": 51, "kinetic_energy_and_motion": "O 87%"}, {"frequency_cm-1": 384, "symmetry": "A", "area_percent_of_strongest": 20, "kinetic_energy_and_motion": "O 73%, Ti 20%"}, {"frequency_cm-1": 394, "symmetry": "A", "area_percent_of_strongest": 17, "kinetic_energy_and_motion": "O 84%"}, {"frequency_cm-1": 408, "symmetry": "A", "area_percent_of_strongest": 28, "kinetic_energy_and_motion": "O 79%; stretches Ti–O"}, {"frequency_cm-1": 415, "symmetry": "A", "area_percent_of_strongest": 20, "kinetic_energy_and_motion": "O 80%"}, {"frequency_cm-1": 422, "symmetry": "A", "area_percent_of_strongest": 34, "kinetic_energy_and_motion": "O 65%, Ti 27%; stretches Ti–O"}, {"frequency_cm-1": 422, "symmetry": "A", "area_percent_of_strongest": 16, "kinetic_energy_and_motion": "O 85%"}, {"frequency_cm-1": 436, "symmetry": "A", "area_percent_of_strongest": 24, "kinetic_energy_and_motion": "O 70%, Ti 21%"}, {"frequency_cm-1": 446, "symmetry": "A", "area_percent_of_strongest": 53, "kinetic_energy_and_motion": "O 92%"}, {"frequency_cm-1": 447, "symmetry": "A", "area_percent_of_strongest": 43, "kinetic_energy_and_motion": "O 81%, Ti 17%"}, {"frequency_cm-1": 461, "symmetry": "A", "area_percent_of_strongest": 12, "kinetic_energy_and_motion": "O 87%; stretches Ti–O"}, {"frequency_cm-1": 462, "symmetry": "A", "area_percent_of_strongest": 17, "kinetic_energy_and_motion": "O 70%, Ti 17%"}, {"frequency_cm-1": 485, "symmetry": "A", "area_percent_of_strongest": 23, "kinetic_energy_and_motion": "O 84%"}, {"frequency_cm-1": 494, "symmetry": "A", "area_percent_of_strongest": 28, "kinetic_energy_and_motion": "O 93%; stretches Ti–O"}, {"frequency_cm-1": 501, "symmetry": "A", "area_percent_of_strongest": 13, "kinetic_energy_and_motion": "O 97%"}, {"frequency_cm-1": 507, "symmetry": "A", "area_percent_of_strongest": 10, "kinetic_energy_and_motion": "O 90%"}, {"frequency_cm-1": 520, "symmetry": "A", "area_percent_of_strongest": 11, "kinetic_energy_and_motion": "O 79%, Ti 17%; stretches Ti–O"}, {"frequency_cm-1": 529, "symmetry": "A", "area_percent_of_strongest": 31, "kinetic_energy_and_motion": "O 89%; stretches Ti–O"}, {"frequency_cm-1": 539, "symmetry": "A", "area_percent_of_strongest": 13, "kinetic_energy_and_motion": "O 95%; stretches Ti–O"}, {"frequency_cm-1": 560, "symmetry": "A", "area_percent_of_strongest": 54, "kinetic_energy_and_motion": "O 95%"}, {"frequency_cm-1": 564, "symmetry": "A", "area_percent_of_strongest": 16, "kinetic_energy_and_motion": "O 90%"}, {"frequency_cm-1": 573, "symmetry": "A", "area_percent_of_strongest": 37, "kinetic_energy_and_motion": "O 86%"}, {"frequency_cm-1": 580, "symmetry": "A", "area_percent_of_strongest": 17, "kinetic_energy_and_motion": "O 82%, Ti 17%; stretches Ti–O"}, {"frequency_cm-1": 588, "symmetry": "A", "area_percent_of_strongest": 41, "kinetic_energy_and_motion": "O 88%; stretches Ti–O"}, {"frequency_cm-1": 622, "symmetry": "A", "area_percent_of_strongest": 77, "kinetic_energy_and_motion": "O 96%; stretches Ti–O"}, {"frequency_cm-1": 627, "symmetry": "A", "area_percent_of_strongest": 12, "kinetic_energy_and_motion": "O 91%; stretches Ti–O"}, {"frequency_cm-1": 640, "symmetry": "A", "area_percent_of_strongest": 72, "kinetic_energy_and_motion": "O 96%"}, {"frequency_cm-1": 645, "symmetry": "A", "area_percent_of_strongest": 77, "kinetic_energy_and_motion": "O 90%; stretches Ti–O"}, {"frequency_cm-1": 708, "symmetry": "A", "area_percent_of_strongest": 24, "kinetic_energy_and_motion": "O 99%"}, {"frequency_cm-1": 724, "symmetry": "A", "area_percent_of_strongest": 6, "kinetic_energy_and_motion": "O 96%; stretches Ti–O"}, {"frequency_cm-1": 738, "symmetry": "A", "area_percent_of_strongest": 67, "kinetic_energy_and_motion": "O 83%; stretches Ti–O"}, {"frequency_cm-1": 767, "symmetry": "A", "area_percent_of_strongest": 14, "kinetic_energy_and_motion": "O 96%"}, {"frequency_cm-1": 788, "symmetry": "A", "area_percent_of_strongest": 22, "kinetic_energy_and_motion": "O 95%; stretches Ti–O"}, {"frequency_cm-1": 799, "symmetry": "A", "area_percent_of_strongest": 7, "kinetic_energy_and_motion": "O 81%, Ti 15%; stretches Ti–O"}], "optical_modes_by_where_symmetry_allows_them": {"Raman and infrared": "69A"}, "mean_electronic_permittivity": 5.57}, "structure": {"cell": {"a": 4.911, "b": 5.388, "c": 10.003, "alpha": 94.71, "beta": 92.35, "gamma": 91.24}, "sites": [["Zr", "1a", 0, 0, 0], ["Zr", "1a", 0.0195, 0.0175, 0.5007], ["Zr", "1a", 0.4355, 0.5023, 0.0041], ["Zr", "1a", 0.9476, 0.5771, 0.7197], ["Ti", "1a", 0.4733, 0.4774, 0.4781], ["Ti", "1a", 0.4937, 0.1166, 0.7422], ["Ti", "1a", 0.521, 0.0763, 0.2339], ["Ti", "1a", 0.9761, 0.5894, 0.2366], ["O", "1a", 0.1769, 0.6933, 0.8917], ["O", "1a", 0.177, 0.332, 0.1395], ["O", "1a", 0.2146, 0.665, 0.3951], ["O", "1a", 0.2295, 0.8802, 0.6532], ["O", "1a", 0.237, 0.3634, 0.6153], ["O", "1a", 0.2344, 0.1975, 0.8783], ["O", "1a", 0.2722, 0.8297, 0.145], ["O", "1a", 0.3112, 0.1639, 0.3842], ["O", "1a", 0.6568, 0.1758, 0.0735], ["O", "1a", 0.6657, 0.4201, 0.8334], ["O", "1a", 0.7102, 0.411, 0.3192], ["O", "1a", 0.7238, 0.2316, 0.594], ["O", "1a", 0.7392, 0.7099, 0.556], ["O", "1a", 0.7397, 0.9183, 0.8191], ["O", "1a", 0.7855, 0.6845, 0.081], ["O", "1a", 0.7993, 0.9164, 0.3145]], "relaxed_in": "r²SCAN", "starting_structure": "a calculated one from the Alexandria database"}, "ground_state": {"method": "r²SCAN", "program": "dft", "energy_above_hull_meV_per_atom": 21, "magnetic_order": "none"}, "notes_on_the_results": {"notes": ["The line at 645 cm⁻¹ is 77% as strong as the strongest, so the calculation's error could make them change places.", "In the vibration at 165 cm⁻¹, with the largest move of an atom taken as 0.1 Å, the first-order changes of length include −0.04 to +0.07 Å for Ti–O (1.82 to 2.11 Å long, and changing most at 2.03) and −0.08 to +0.08 Å for Zr–O (2.01 to 2.38 Å long, and changing most at 2.30).", "For the three strongest lines, the sites with at least 15% of the kinetic energy are: Zr1 (21%) and Zr4 (15%) in the A line at 165 cm⁻¹; O16 (15%) in the A line at 645 cm⁻¹; O12 (21%), O5 (18%) and O15 (16%) in the A line at 622 cm⁻¹. An element's sites are numbered in the structure's order.", "Polar modes are given at their transverse frequencies, with only the Raman area that is scattered within about 15 cm⁻¹ of those. Their longitudinal and oblique waves scatter at other frequencies, up to 829 cm⁻¹, and are left out of the lines, the total and the shares.", "The remaining notes are on the crystal's structure and ground state.", "Another structure of this formula, one from Alexandria in space group P2/c, lies 17 meV per atom below the crystal."]}, "run_times": {"this_property": ["r²SCAN DFPT Γ-point phonons, permittivity and Born charges with their ground state (24 atoms, 40 k-points, further k-points of its own for the field's response): 90 s on 16 vCPUs (AMD EPYC).", "r²SCAN DFPT Raman tensors and χ⁽²⁾ with their ground state (24 atoms, 24 k-points, 32-point k-mesh for the density and further k-points of its own for the field's response): 2.6 min on 16 vCPUs (AMD EPYC).", "Together these used 66 vCPU-minutes."]}}